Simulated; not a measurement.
{"material": "amorphous SiO₂/largely crystalline HfO₂ with an oxide layer of 50% Eu and 50% La", "family": "dipole layers between amorphous silica and largely crystalline hafnia", "design": {"dopant": "La", "codopant": "Eu", "share": 50}, "added_cations_1e14_per_cm2": {"Eu": 3.63, "La": 3.63}, "method": "Learned potentials made this structure. NEP89 quenched the two films, and PET-MAD relaxed them, and then, with every mass set to 25 u, melted the middle of the stack at 5000 K, held it at 3200 K for 4.5 ps, cooled it to 1400 K in 9 ps and then to 100 K, and relaxed it. r²SCAN in VASP at 420 eV (PAW, Γ point, dipole correction) then relaxed it for up to 12 steps, towards 0.12 eV/Å. Atoms tagged 0 stayed where the potentials put them, and those tagged 2 moved as one body. A threshold shift is the vacuum step of a blank, which is the same stack with a layer of HfO₂, less this stack's. The learned potential is poor for open 4f shells, so it melted Y in place of Eu, and only the DFT relaxation tells the two apart. There Eu is trivalent, with its 4f electrons held in the core, so their levels are left out of the gap. Our DFT code has no PAW file of Eu, Gd or Yb with 4f in the core, so VASP calculated these cells. The undoped ones are our DFT code's.", "check_against_measurements": "This method missed its check: for six elements, differences between mean shifts were 0.32 V off, where 0.25 was allowed and predicting no change gives 0.44. That supports a large change's direction, and not its size. The other quantities are unchecked. No measured shift was compared for Eu.", "limits": "There is no silicon channel, gate metal or fixed charge, and the layer was put at the interface by hand. The potentials have no explicit long-range electrostatics. PET-MAD's energies favour large dipoles more than r²SCAN's do, so it probably exaggerates differences between layers. The slab's free faces can set its gap. The melt's height is fixed by an assumed volume for each oxide, which the added thickness mostly repeats.", "note": "This is one small glass. Its step scatters from glass to glass by 0.6 to 1.2 V, depending on the layer, so only the mean of many is a prediction. A state's shares are of its weight inside VASP's PAW spheres, and another division would give other shares.", "zero_of_the_shifts": "The blank only adds HfO₂ to HfO₂, which should shift nothing, yet its vacuum step lies 0.26 ± 0.05 V from that of the stack with no layer, for an unknown cause. So the zero of these shifts is unsure by about that much, and those from the blank were mostly more negative than the measured ones.", "threshold_shift_of_all_cells_V": {"mean": -0.536, "standard_error": 0.068, "cells": 127, "mean_from_the_stack_with_no_layer": -0.275}, "r2SCAN": {"vacuum_step_hafnia_less_silica_eV": -0.078, "slab_gap_eV": 4.112, "highest_filled_state_shares": {"O": 0.95, "Si": 0.0, "Hf": 0.05, "Eu": 0.0, "La": 0.0}, "lowest_empty_state_shares": {"O": 0.17, "Si": 0.0, "Hf": 0.81, "Eu": 0.01, "La": 0.01}, "threshold_shift_V": -1.777, "largest_force_left_eV_per_angstrom": 0.264, "dopants": {"Eu": {"effective_coordination_number": 5.31, "oxygen_bond_angstrom": 2.307, "share_of_its_oxygens_on_Si": 0.36, "share_of_its_oxygens_on_Hf": 0.68}, "La": {"effective_coordination_number": 5.56, "oxygen_bond_angstrom": 2.442, "share_of_its_oxygens_on_Si": 0.52, "share_of_its_oxygens_on_Hf": 0.43}}, "Si_O_Si_bridges": 41, "oxygens_on_one_Si": 14, "O_O_bonds": 0}, "structure_from_the_learned_potentials": {"cell_angstrom": [10.5, 10.5, 29.0], "elements": "O O O O O O O O O O Si O O Si O Si O Si Si Si O O Si O Si Si O O O O O O O O O Si Si Si Si O O O O Si Si Si Si O O O O O O Si O Si Si Si O Si Si O O O Si O O O O O O O Hf O O Hf O O O Hf Hf O Hf O Hf Hf Hf Hf O Hf O O Hf O O O Hf Hf Hf O O O O O O O O O O O O Hf Hf O Hf Hf O O O Hf O O Hf O O O O O Hf O O O O O O Hf O O Hf O O O O Hf Eu O O O La La O O O O O Eu O O O Eu La La Eu O", "tags": "00000010100110011001011100111000000101111111001101010010101110101011111111121122221111221121212211222221111222121122121111112121212212212211222211111111111111111111", "positions_angstrom": [[5.554, 1.892, 6.083], [6.562, 4.452, 5.575], [10.26, 9.547, 7.52], [0.335, 1.472, 8.639], [4.855, 10.169, 7.448], [3.696, 0.195, 5.107], [0.32, 6.986, 10.064], [0.95, 10.071, 5.194], [1.898, 0.395, 12.009], [6.982, 8.707, 7.548], [5.445, 3.518, 6.377], [6.656, 6.935, 12.163], [6.637, 0.104, 12.332], [2.313, 3.588, 6.011], [0.058, 5.784, 7.786], [3.519, 7.282, 9.488], [0.362, 3.397, 12.414], [0.138, 5.9, 6.172], [1.889, 1.726, 8.243], [3.848, 5.037, 13.223], [4.656, 7.613, 8.353], [2.515, 6.217, 8.792], [8.195, 9.767, 17.552], [6.495, 5.567, 10.022], [2.177, 0.62, 5.567], [10.296, 10.442, 8.849], [7.388, 5.002, 13.921], [2.768, 2.856, 11.467], [8.314, 2.362, 11.456], [8.821, 9.131, 5.49], [3.919, 3.954, 5.919], [5.776, 3.847, 7.967], [0.394, 7.495, 5.822], [2.238, 0.575, 7.175], [6.264, 9.827, 5.307], [5.849, 0.222, 10.931], [7.304, 8.705, 5.935], [2.909, 1.279, 11.127], [0.97, 5.795, 9.146], [3.927, 4.381, 19.587], [8.801, 0.634, 9.422], [5.074, 4.774, 12.078], [2.524, 8.415, 10.166], [1.608, 3.981, 11.605], [7.601, 5.665, 6.017], [6.919, 4.729, 8.771], [7.939, 2.003, 9.923], [6.398, 1.456, 9.999], [7.612, 5.646, 7.64], [4.332, 6.826, 10.793], [9.173, 5.46, 5.571], [8.879, 9.393, 13.229], [2.057, 3.175, 7.558], [10.387, 9.056, 5.978], [0.255, 9.645, 10.15], [5.102, 0.3, 5.963], [7.439, 6.581, 13.548], [5.566, 8.991, 8.313], [1.085, 4.5, 10.118], [0.986, 8.306, 10.696], [5.649, 6.062, 11.282], [7.103, 7.134, 5.48], [5.757, 1.51, 14.791], [1.957, 2.213, 5.145], [9.884, 8.19, 13.457], [1.336, 4.87, 5.661], [5.731, 9.448, 9.88], [9.095, 6.762, 13.282], [4.384, 0.728, 11.454], [0.678, 8.309, 12.31], [2.771, 1.306, 9.508], [7.943, 3.46, 9.153], [3.38, 9.688, 16.955], [8.759, 10.18, 16.07], [8.392, 7.225, 20.238], [1.479, 7.17, 22.361], [5.045, 2.041, 20.25], [8.519, 1.752, 20.201], [8.479, 5.804, 23.836], [10.229, 4.505, 23.465], [4.982, 1.921, 22.364], [4.982, 5.801, 23.833], [9.0, 3.05, 18.601], [10.353, 1.511, 17.86], [10.085, 1.453, 15.785], [1.144, 4.162, 17.017], [6.727, 9.754, 23.463], [6.732, 4.508, 23.464], [8.468, 4.684, 19.641], [6.718, 1.042, 19.624], [6.728, 8.281, 22.071], [3.59, 8.197, 18.401], [1.478, 1.919, 22.365], [1.484, 6.645, 20.209], [1.478, 8.61, 23.886], [8.477, 0.552, 23.84], [6.671, 7.816, 19.391], [0.504, 10.481, 19.116], [10.227, 9.755, 23.464], [3.23, 3.031, 22.079], [10.23, 3.031, 22.077], [8.476, 8.611, 23.883], [4.983, 3.361, 23.89], [2.986, 0.373, 15.388], [8.85, 2.115, 14.272], [4.748, 7.399, 20.35], [1.261, 9.502, 17.442], [4.976, 0.552, 23.836], [10.229, 8.281, 22.074], [3.229, 8.282, 22.074], [6.931, 2.903, 18.532], [8.479, 7.169, 22.358], [3.675, 9.382, 20.096], [9.496, 3.531, 16.612], [4.978, 7.17, 22.359], [3.23, 4.505, 23.466], [3.528, 0.453, 18.636], [1.48, 5.8, 23.834], [2.383, 5.91, 17.541], [3.2, 2.437, 19.386], [1.73, 9.385, 20.189], [5.789, 9.668, 19.754], [1.059, 7.406, 16.594], [4.059, 3.66, 14.023], [8.48, 3.362, 23.89], [7.155, 0.476, 17.807], [10.226, 5.752, 21.878], [1.519, 1.769, 20.15], [8.479, 1.918, 22.365], [0.685, 5.596, 15.651], [1.479, 3.359, 23.893], [3.222, 0.503, 21.879], [5.89, 6.187, 18.463], [3.229, 5.754, 21.879], [10.225, 0.503, 21.88], [3.23, 6.228, 19.38], [4.979, 8.609, 23.887], [6.726, 0.503, 21.879], [10.04, 6.016, 19.666], [4.206, 6.321, 14.075], [1.476, 0.551, 23.838], [6.731, 5.753, 21.876], [6.732, 3.032, 22.076], [3.228, 9.756, 23.464], [2.045, 9.56, 13.985], [9.206, 9.693, 18.828], [2.797, 8.149, 15.71], [0.32, 4.229, 18.858], [9.932, 0.962, 12.364], [9.78, 4.4, 14.256], [2.878, 3.029, 17.504], [7.35, 8.366, 17.6], [6.939, 7.639, 14.645], [10.223, 6.968, 17.968], [0.294, 8.169, 14.786], [6.244, 4.452, 19.82], [2.396, 5.161, 12.438], [0.46, 0.392, 14.355], [1.201, 2.795, 15.482], [6.878, 9.999, 14.614], [5.116, 7.038, 16.098], [6.463, 2.756, 13.157], [3.713, 2.304, 15.571], [5.187, 9.299, 16.054]]}, "structure_after_r2SCAN": {"cell_angstrom": [10.5, 10.5, 29.0], "elements": "O O O O O O O O O O Si O O Si O Si O Si Si Si O O Si O Si Si O O O O O O O O O Si Si Si Si O O O O Si Si Si Si O O O O O O Si O Si Si Si O Si Si O O O Si O O O O O O O Hf O O Hf O O O Hf Hf O Hf O Hf Hf Hf Hf O Hf O O Hf O O O Hf Hf Hf O O O O O O O O O O O O Hf Hf O Hf Hf O O O Hf O O Hf O O O O O Hf O O O O O O Hf O O Hf O O O O Hf Eu O O O La La O O O O O Eu O O O Eu La La Eu O", "tags": "00000010100110011001011100111000000101111111001101010010101110101011111111121122221111221121212211222221111222121122121111112121212212212211222211111111111111111111", "positions_angstrom": [[5.554, 1.892, 6.083], [6.562, 4.452, 5.575], [10.26, 9.547, 7.52], [0.335, 1.472, 8.639], [4.855, 10.169, 7.448], [3.696, 0.195, 5.107], [0.346, 6.99, 10.028], [0.95, 10.071, 5.194], [1.974, 0.351, 11.912], [6.982, 8.707, 7.548], [5.445, 3.518, 6.377], [6.777, 6.893, 12.141], [6.734, 0.062, 12.31], [2.313, 3.588, 6.011], [0.058, 5.784, 7.786], [3.546, 7.268, 9.504], [0.459, 3.389, 12.434], [0.138, 5.9, 6.172], [1.889, 1.726, 8.243], [3.958, 4.956, 13.184], [4.656, 7.613, 8.353], [2.544, 6.194, 8.809], [8.536, 9.637, 17.521], [6.485, 5.615, 9.969], [2.177, 0.62, 5.567], [10.296, 10.442, 8.849], [7.527, 4.937, 13.89], [2.829, 2.84, 11.405], [8.445, 2.326, 11.428], [8.821, 9.131, 5.49], [3.919, 3.954, 5.919], [5.776, 3.847, 7.967], [0.394, 7.495, 5.822], [2.238, 0.575, 7.175], [6.264, 9.827, 5.307], [5.925, 0.207, 10.932], [7.304, 8.705, 5.935], [2.985, 1.266, 11.076], [0.988, 5.779, 9.145], [4.228, 4.272, 19.483], [8.795, 0.618, 9.35], [5.17, 4.751, 12.021], [2.551, 8.42, 10.136], [1.686, 3.968, 11.592], [7.601, 5.665, 6.017], [6.919, 4.729, 8.771], [7.997, 1.998, 9.913], [6.45, 1.479, 10.034], [7.612, 5.646, 7.64], [4.379, 6.86, 10.821], [9.173, 5.46, 5.571], [9.051, 9.357, 13.252], [2.057, 3.175, 7.558], [10.387, 9.056, 5.978], [0.254, 9.637, 10.141], [5.102, 0.3, 5.963], [7.585, 6.518, 13.511], [5.566, 8.991, 8.313], [1.106, 4.489, 10.122], [1.014, 8.305, 10.661], [5.709, 6.079, 11.278], [7.103, 7.134, 5.48], [5.971, 1.487, 14.74], [1.957, 2.213, 5.145], [10.037, 8.13, 13.454], [1.336, 4.87, 5.661], [5.779, 9.454, 9.865], [9.237, 6.707, 13.254], [4.456, 0.718, 11.432], [0.769, 8.263, 12.269], [2.825, 1.298, 9.46], [7.949, 3.469, 9.158], [3.57, 9.607, 16.93], [9.163, 10.071, 16.078], [8.74, 7.102, 20.141], [1.856, 7.047, 22.247], [5.424, 1.938, 20.141], [8.887, 1.614, 20.117], [8.856, 5.681, 23.723], [10.606, 4.382, 23.352], [5.359, 1.798, 22.25], [5.359, 5.678, 23.719], [9.374, 2.945, 18.574], [10.688, 1.396, 17.834], [10.382, 1.349, 15.771], [1.45, 4.078, 16.976], [7.104, 9.63, 23.349], [7.109, 4.385, 23.35], [8.839, 4.566, 19.592], [7.084, 0.904, 19.517], [7.105, 8.158, 21.957], [3.912, 8.098, 18.324], [1.855, 1.796, 22.251], [1.843, 6.546, 20.116], [1.855, 8.487, 23.772], [8.854, 0.428, 23.726], [7.013, 7.697, 19.308], [0.785, 10.402, 19.149], [10.604, 9.632, 23.35], [3.607, 2.907, 21.965], [10.606, 2.908, 21.964], [8.853, 8.487, 23.769], [5.36, 3.238, 23.776], [3.194, 0.269, 15.352], [9.08, 1.998, 14.314], [5.104, 7.268, 20.249], [1.52, 9.415, 17.449], [5.353, 0.428, 23.722], [10.606, 8.157, 21.96], [3.606, 8.159, 21.96], [7.337, 2.745, 18.432], [8.856, 7.046, 22.244], [4.023, 9.278, 20.015], [9.799, 3.426, 16.601], [5.355, 7.046, 22.245], [3.607, 4.382, 23.352], [3.868, 0.367, 18.577], [1.857, 5.677, 23.72], [2.702, 5.815, 17.46], [3.541, 2.327, 19.348], [2.09, 9.304, 20.113], [6.139, 9.543, 19.677], [1.318, 7.289, 16.514], [4.176, 3.528, 13.887], [8.857, 3.239, 23.776], [7.431, 0.316, 17.685], [10.604, 5.629, 21.764], [1.854, 1.662, 20.087], [8.856, 1.795, 22.252], [0.943, 5.495, 15.611], [1.856, 3.236, 23.779], [3.599, 0.38, 21.765], [6.21, 6.094, 18.351], [3.606, 5.631, 21.765], [10.602, 0.38, 21.766], [3.572, 6.124, 19.288], [5.356, 8.486, 23.773], [7.103, 0.38, 21.765], [10.388, 5.899, 19.603], [4.352, 6.184, 14.1], [1.853, 0.427, 23.724], [7.108, 5.63, 21.762], [7.109, 2.909, 21.962], [3.605, 9.633, 23.35], [2.302, 9.434, 13.886], [9.467, 9.625, 18.856], [3.023, 8.07, 15.685], [0.678, 4.129, 18.814], [10.101, 0.939, 12.383], [9.916, 4.326, 14.328], [3.13, 2.943, 17.512], [7.696, 8.236, 17.526], [7.116, 7.562, 14.629], [10.53, 6.854, 17.914], [0.496, 8.061, 14.748], [6.579, 4.316, 19.743], [2.505, 5.143, 12.402], [0.71, 0.308, 14.319], [1.464, 2.711, 15.464], [7.134, 9.992, 14.703], [5.332, 6.988, 16.103], [6.608, 2.736, 13.096], [3.955, 2.227, 15.563], [5.393, 9.244, 16.035]]}, "run_times": ["melt and quench of 2 cells with the learned potential PET-MAD, 64 runs (164 atoms): 2,066 to 4,894 s each on 4 vCPUs (AMD EPYC, Intel Xeon).", "r²SCAN relaxation in VASP, 127 runs (164 atoms): 2,316 to 6,812 s each on 16 vCPUs (AMD EPYC, Intel Xeon).", "HSE06 single point in VASP, 4 runs (164 atoms): 1,960 to 2,099 s each on 16 vCPUs (AMD EPYC)."]}